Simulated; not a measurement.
{"formula": "YRu2IrB", "space_group": "P4/mmm", "property": "Bader charges", "method": {"name": "r²SCAN, with Bader's analysis of the density", "program": "our DFT code", "known_error": "In our tests on over 100 crystals, our DFT code's and VASP's mean charges of an element differed by 0.01 e in the median, and by about 0.3 e at most, in perchlorates, where our DFT code's match a calculation with all the electrons."}, "notes": ["A Bader charge is not an oxidation state: in a salt it's usually smaller, and in an alloy it also counts how the atoms share the space.", "Our own script averages the atoms' charges, and gives any maximum of the density on a bond between two like atoms of a non-metal or metalloid to those atoms.", "Electrons between the atoms, as in an electride, count as an atom's unless the density has a maximum there.", "The values leave out spin–orbit coupling."], "structure": {"cell": {"a": 4.194, "c": 4.155}, "sites": [["Y", "1a", 0, 0, 0], ["Ru", "2e", 0, 0.5, 0.5], ["Ir", "1c", 0.5, 0.5, 0], ["B", "1d", 0.5, 0.5, 0.5]], "relaxed_in": "r²SCAN", "starting_structure": "a calculated one from the Alexandria database"}, "values": {"mean_charges_e": {"Y": 1.72, "Ru": -0.32, "Ir": -0.88, "B": -0.21}, "mean_basin_volumes_Å3": {"Y": 12.9, "Ru": 17.0, "Ir": 19.6, "B": 6.5}}, "ground_state": {"method": "r²SCAN", "program": "our DFT code", "energy_above_hull_meV_per_atom": 79, "magnetic_order": "none"}, "run_times": {"this_property": ["Our DFT code, r²SCAN single point with Bader charges (5 atoms, 1,152 k-points): 31 s on 4 vCPUs (Intel Xeon)."]}}